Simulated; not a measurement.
{"formula": "Sr2O(CN2)", "space_group": "R-3m", "property": "electric field gradients and quadrupole couplings", "method": {"name": "r²SCAN", "program": "dft", "known_error": "In our tests on 74 crystals, 83 quadrupole couplings of various elements lay typically 10% from the measured ones, and within 25% four times in five, though small ones can be far off."}, "notes": ["The gradients are for atoms at rest. Vzz is the tensor's principal value of largest size. A coupling is the size of eQVzz/h, for the isotope's tabulated quadrupole moment Q (Stone, IAEA, INDC(NDS)-0833, 2021).", "The remaining notes are on the crystal's structure and ground state.", "The gap in r²SCAN is typically 20 to 30% too narrow, by our tests."], "values": {"sites": {"Sr": {"Vzz_1e21_V_per_m2": 3.06, "asymmetry": 0.0, "isotope": "87Sr", "quadrupole_coupling_size_MHz": 22.6, "highest_NQR_line_MHz": 3.76}, "C": {"Vzz_1e21_V_per_m2": -4.14, "asymmetry": 0.0}, "O": {"Vzz_1e21_V_per_m2": -0.78, "asymmetry": 0.0, "isotope": "17O", "quadrupole_coupling_size_MHz": 0.485, "highest_NQR_line_MHz": 0.145}, "N": {"Vzz_1e21_V_per_m2": 1.57, "asymmetry": 0.0, "Vzz_axis": "along c (towards a neighbouring C)", "isotope": "14N", "quadrupole_coupling_size_MHz": 0.775, "highest_NQR_line_MHz": 0.581}}}, "structure": {"cell": {"a": 3.806, "c": 24.217}, "sites": [["Sr", "6c", 0, 0, 0.2268], ["C", "3a", 0, 0, 0], ["O", "3b", 0, 0, 0.5], ["N", "6c", 0, 0, 0.0507]], "relaxed_in": "r²SCAN", "starting_structure": "a calculated one, made by putting other elements into a structure from the Materials Project or the Crystallography Open Database and relaxing it with the learned potential PET-OMat"}, "ground_state": {"method": "r²SCAN", "program": "dft", "energy_above_hull_meV_per_atom": 27, "magnetic_order": "none"}, "notes_on_the_results": {"notes": ["By Löwdin's projections, N's p orbital along the axis of Vzz holds 1.32 electrons, and the two across it 1.41 each on average. These counts move charge from anions to cations, so they compare only between sites with like neighbours, and to about 0.03 electron. In our tests an imbalance of under 0.2 electron followed the gradient poorly."]}, "run_times": {"this_property": ["r²SCAN single point with electric field gradients (6 atoms, 400 k-points): 5 s on 4 vCPUs (AMD EPYC).", "r²SCAN single point (6 atoms, 400 k-points): 7 s on 4 vCPUs (AMD EPYC).", "Together these used 48 vCPU-seconds."]}}